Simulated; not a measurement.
{"formula": "LaPS4", "space_group": "I4_1/acd", "property": "point defect", "of": {"defect": "Ca on La's site", "site": ["La", "8a", 0, 0.25, 0.375]}, "method": {"name": "r²SCAN+rVV10 supercell at one k-point, searched from several starting structures in PBEsol, corrected for its size, and set against HSE06's band edges", "program": "VASP 6.6.1, with our DFT code for the band edges and the permittivity, and pydefect 0.10.1 for the correction", "known_error": "Twenty-four acceptors' levels were 0.26 eV from measured ones on average, and mostly too deep, and localised holes were up to 0.8 eV too deep; formation energies were 0.5 eV off for Schottky and Frenkel pairs, nearly all in halides, and a like calculation of neutral oxygen vacancies was 0.8 eV off."}, "notes": ["Charges from +3 to −1 were calculated, in a supercell of 48 atoms whose images lie 11.0 Å apart. There, at one mean-value k-point, away from Γ, VASP relaxed 13 defect structures with PBEsol, and then, with r²SCAN+rVV10, the best at each charge that the defect held. A relaxation stops, often at its first step in the second functional, once it is predicted to gain under 4 meV more in the first or 8 meV in the second, and that gain is counted. One that runs out of steps may have up to 50 meV left. The size correction (after Kumagai and Oba) uses a static permittivity of 9.0 to 10.7 by axis. Of two sites it is on the one that is lowest at a charge of −1, by 0.01 eV in PBEsol. Its other charges were started only there, and on another site its levels may differ.", "This Ca has no valence electron left to give once the defect's charge is −1, so at +1 the further holes are on the host's atoms, some of which may have formed a new bond. Only the nearest neighbours are listed, so longer bonds may be left out. HSE06 often makes so wide a gap too narrow, by a few tenths of an eV or, in the widest, by over 2 eV, so levels may lie further from one edge or both than is given, and one just inside the true gap may be missed. The edges' error also passes into the formation energies of charged states, and of those with a shallow or localised carrier.", "The remaining notes are on the crystal's structure and ground state.", "The gap in r²SCAN+rVV10 is typically 20 to 30% too narrow, by our tests."], "caution": "Some of these results are doubtful; see the notes after them.", "values": {"host_band_gap_eV": 3.54, "stable_charges": [1, 0, -1], "transition_levels": [{"charges": "+1/0", "above_valence_band_eV": null, "below_conduction_band_eV": null}, {"charges": "0/-1", "above_valence_band_eV": 0.81, "below_conduction_band_eV": 2.72, "kind": "hole localised at the defect"}], "formation_energy_with_fermi_level_at_valence_band_top_eV": {"+1": 0.98, "0": 0.98, "-1": 1.79}, "formation_energy_with_fermi_level_in_mid_gap_eV": 0.02, "growth_for_these_energies": {"favours_the_defect": "most", "chemical_potentials_from_elements_at_0_K_eV": {"Ca": -4.97, "La": -6.64}, "in_equilibrium_with": ["elemental S", "solid Ca₂P₂S₆ from the Materials Project"]}, "unpaired_electrons": {"+1": 0, "0": 1, "-1": 0}, "capture_of_a_carrier": {"charge_before": 0, "captures": "electron", "zero_phonon_line_eV": 2.72, "relaxation_energy_eV": 0.77, "mean_phonon_energy_meV": 34, "huang_rhys_factor": 22.4, "classical_barrier_to_nonradiative_capture_eV": 1.24, "emission_peak_if_radiative_eV": 1.95, "emission_width_at_300_K_eV": 0.5}}, "structure": {"origin_choice": 2, "cell": {"a": 11.003, "c": 19.516}, "sites": [["La", "8a", 0, 0.25, 0.375], ["La", "8b", 0, 0.25, 0.125], ["P", "16e", 0.0363, 0, 0.25], ["S", "32g", 0.0703, 0.0017, 0.8356], ["S", "32g", 0.095, 0.112, 0.0018]], "relaxed_in": "r²SCAN+rVV10", "starting_structure": "a calculated one from the Materials Project"}, "ground_state": {"method": "r²SCAN+rVV10", "program": "our DFT code", "energy_above_hull_meV_per_atom": 0, "magnetic_order": "none"}, "notes_on_the_results": {"notes": ["Aligned by the mean electrostatic potential, HSE06's valence-band top lies 0.39 eV below r²SCAN+rVV10's, and its conduction-band bottom 0.28 eV above r²SCAN+rVV10's, whose gap is 2.86 eV with the supercell's settings. Unless it is said below, a deep level stays put while those edges move, so its depth changes by that edge's shift.", "The level (+1/0) isn't settled, since if the localised hole comes out too deep, it comes out too near the valence band. The crossing (+1/−1) doesn't depend on that, and lies 0.41 eV above the valence-band top. At the level (0/−1) the hole is localised on a pair of S that were 3.73 Å apart. Its energy is taken from the orbital that it empties, in the distorted cell with that orbital filled, since r²SCAN would spread it out, and moves with the valence-band top from r²SCAN to HSE06.", "At a charge of −1, it has 8 S at 2.90 to 3.15 Å, where La had 8 S at 2.94 to 3.09 Å. At a charge of +1, it has 7 S at 2.79 to 3.08 Å, where La had 8 S at 2.94 to 3.09 Å (of which 1 S is now 3.54 Å away), and lies 0.7 Å off the site, and 2 S atoms have moved 0.8 Å off their sites. At a charge of 0 the defect has the localised hole. It is shared by two S, which close from 3.73 to 3.15 Å and hold 41% and 38% of its orbital.", "At a charge of 0 the defect can capture an electron from the conduction-band bottom, which frees 2.72 eV. The atoms then move, by 4.7 amu^½ Å in mass-weighted distance, and give 0.77 eV to phonons, so the emission peaks at 1.95 eV. Of that relaxation, 0.16 eV is the correction for the cell's size, mostly for the ions' polarisation beyond it. The motion and its forces are only those within the cell. By the forces that set off that motion, the phonons' mean energy is 34 meV, and so the Huang–Rhys factor is 22. That makes the band 0.38 eV wide at half its height in the cold, and 0.50 eV at 300 K. The two states' parabolas cross 1.2 eV up, which is the classical barrier to capture without light. Any error in HSE06's gap passes into these energies. Stiff modes rule the phonons' mean energy, so the Huang–Rhys factor is a lower bound. The electron is taken from its band's edge, though by this method it first traps itself in this crystal, by perhaps 0.23 eV, which would lower the zero-phonon line by as much. In our tests in GaN, this method's emission peaks were 0.15 to 0.9 eV too low.", "Much of the conduction-band bottom lies on La, whose 4f levels r²SCAN+rVV10 misplaces, so the defect's levels are less sure than usual.", "By this method a hole also traps itself in the perfect crystal, by 0.26 eV, so no more than the rest of its depth binds it to the defect.", "These numbers aren't settled, and are only for information. Counted from the valence-band top, the runs put the level (+1/0) at 0.00 eV.", "With the Fermi level less than 1.75 eV below the conduction-band bottom its energy is below zero, so it would form until it had pushed the Fermi level back.", "The remaining notes are on the crystal's structure and ground state.", "Learned potentials relaxed some other structures of this formula and put them higher, and DFT didn't calculate them, so one may still be lower."]}, "run_times": {"this_property": ["Our DFT code, r²SCAN single point (48 atoms, 2×2×2 k-mesh): 24 s on 4 vCPUs (AMD EPYC).", "Our DFT code, r²SCAN single point (48 atoms, 32 k-points): 17 s on 16 vCPUs (AMD EPYC).", "Our DFT code, r²SCAN single point with band energies, 4 runs (48 atoms): from 15 s (2×2×2 k-mesh, bands at 11 k-points) to 32 s (2×2×2 k-mesh, bands at 32 k-points) on 16 vCPUs (AMD EPYC), summing to 81 s.", "Our DFT code, HSE06 single point with band energies (48 atoms, 9 k-points, bands at 2 k-points): 6.1 min on 32 vCPUs (AMD EPYC).", "Our DFT code, r²SCAN DFPT Γ-point phonons, permittivity and Born charges with their ground state (48 atoms, 16 k-points, further k-points of its own for the field's response): 2.8 min on 16 vCPUs (AMD EPYC).", "pydefect, finite-size charge corrections, 20 runs: 2 to 3 s each on 4 vCPUs, summing to 42 s.", "Its runs, timed or not, include those on the perfect crystal, and any on an element, but not those behind its hull of competing phases."]}}